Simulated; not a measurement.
{"step": "SiH(CH3)3* → SiH(CH3)2* + CH3*", "covered_by": "F*, 12 in the cell, or 11.6 a nm²", "face": "Ir(111)", "about": "Part of a network of reactions for the thermal atomic layer deposition of Ir on itself. The slab was cut from the crystal at rev-vdW-DF2's lattice (a = 3.859 Å), and is 11.1 Å thick, with its lowest 67% of atoms held. In rev-vdW-DF2's tests of this slab with Cl, CO and an adatom, a finer k-mesh than the energies' moved an energy of adsorption by up to 0.02 eV (1.0%), a wider cell (where the site was the same) by 0.05 eV (2.3%), and more held layers by 0.06 eV (2.9%), where the percentages are of those energies' mean size.", "method": "Plane-wave PAW DFT in our DFT code. rev-vdW-DF2 made the structures and vibrations, from starts that learned potentials proposed, and r²SCAN+rVV10, optB88-vdW and RPBE are single points on those structures. optB88-vdW is close kin to rev-vdW-DF2, so their agreement shows little. RPBE has no dispersion, so it binds large fragments too weakly, to the slab and to each other. A star marks what is adsorbed. Energies are electronic, with no zero-point energy unless they say so. PET-MAD ran with D3 dispersion. The slab is Ir96, with its lowest 64 atoms held, in a cell of 1.03 nm² by 30 Å, with a dipole correction. Its k-mesh is 2×2 shifted for structures and 3×3 shifted for energies, which are extrapolated from a Gaussian smearing of 0.2 eV. Each energy had a search for lower electronic states. rev-vdW-DF2's also tested for a magnet, and the other methods have spin only where it found one. In a bond or a structure the slab's atoms are marked (s) and the layer's (l), and z is from the slab's highest atom under the layer alone. Atoms count as bonded within 1.22 times the sum of their covalent radii plus 0.1 Å, and hollows of different stacking aren't told apart. Wavenumbers are with the slab held still, so by the reduced mass the stretch of a bond to one of its atoms is too low, by up to about half where that atom is much the lighter. The layer is held still too, so the stretch of a heavy atom's bond to one of its light atoms can be several times too low. The layer's copies are spectators, and whatever the equation names is added to them. Every structure has that same count, which stay whole on the slab but are arranged anew, and its energy is taken against the layer alone, as its own search arranged it, which needn't be the lowest way. What is added can squeeze the spectators into the rest of a small cell, which can cost more than on a wide face at this coverage. Only a metal atom that is added, bare or in a complex, may bond to spectators, and not if one of its ligands is their like. Any other bond to one counts as another species, and so as another step. Whether such a layer would form, or last at a process's temperature, isn't tested here. Each reactant and product is at its lowest found, in a cell of its own with the whole layer. But SiH(CH3)3* was sought by landing the free molecule, so a lower form may lie behind a barrier. A path may pass through such a form, and the values still count from the given one.", "the_layer_alone_in_rev-vdW-DF2": {"copies_by_their_bonds": {"F to 1 Ir": 12}}, "search": "The learned potential PET-MAD began 36 scans and 80 guesses with the bonds half made, tried tops in 64 further arrangements of the spectators, and refined the lowest. DFT tried 2 of its lowest paths, and a lower one may exist. Moves between sites, of the spectators too, are taken to be faster than the step.", "known_errors": ["Against 15 barriers of small molecules on Ru, Rh, Ir and NiAl, derived from measurements (three are those of functionals that match molecular beams, one of them RPBE), the mean absolute error was 0.41 eV (46% of the mean size) in rev-vdW-DF2, 0.50 (55%) in r²SCAN+rVV10, 0.35 (39%) in optB88-vdW and 0.16 (18%) in RPBE. On average rev-vdW-DF2 put the 7 from the gas 0.56 eV (77%) too low, the 5 splittings on the surface 0.29 eV (31%) too low and the 3 recombinations 0.28 eV (22%) too high. In rev-vdW-DF2, 29 differences between them of over 0.2 eV (0.87 on average) were 58% off, and 86% had the right sign. So rev-vdW-DF2 missed our pass mark (0.2 eV and 25%, with differences under 50% off and 85% right in sign). RPBE met it. Trends between faces are barely tested. No measured case had a halogen, a precursor or a large ligand, or was on Mo or a silicide.", "That check is of clean faces. Among spectators only two values were checked, water's binding among O on Ru and CO's barrier to burning among O on Rh (with 0.44 of a layer, against the measured 0.5), and the mean absolute error was 0.18 eV (20% of the mean size) in rev-vdW-DF2, 0.33 (37%) in r²SCAN+rVV10, 0.18 (21%) in optB88-vdW and 0.27 (30%) in RPBE. These are too few for a pass.", "A lower arrangement may exist. A fragment that is no step's reactant has seldom had such a start.", "Of 161 random states and tops on covered faces, a search twice as long from another seed found one lower by over 0.1 eV for 29 (18%), by 1.12 eV at most, and only a higher one for 25. It found one for 1 of the 2 that had none.", "In 14 random cases with no spin in the narrower cells, VASP's r²SCAN+rVV10 gave the saddles' heights over their two ends within 0.008 eV of this program's on average (1.0% of their mean size), and 0.04 eV at worst."], "outcome": "On the lowest proposed path DFT couldn't converge this step's saddle, so the barrier is only an estimate, which may be too high or too low. The top is no stationary point: DFT relaxed it with its reacting coordinates held where PET-MAD's path was highest, and with springs on any other bond within the adsorbate that was about to part. ", "top_above_the_free_molecule_eV": {"clean": {"rev-vdW-DF2": 0.55, "r²SCAN+rVV10": 0.45, "optB88-vdW": 0.52, "RPBE": 1.71}}, "in_rev-vdW-DF2": {"apart": {"SiH(CH3)3*": "H to 1 Ir"}, "at_the_top": {"bonds_to_the_slab_Å": {"C1–Ir(s)": [2.14], "Si5–Ir(s)": [2.44, 2.83]}, "own_bonds_Å": {"C1–Si5": 2.06, "Si5–H6": 1.8, "Si5–C7": 1.89, "Si5–C11": 1.88}, "bader_charge_e": 0.94, "bader_charges_e": {"C1": -0.68, "Si5": 2.3, "C7": -0.73, "C11": -0.73}, "work_function_eV": {"the_layer_alone": 8.29, "with_it": 6.76}, "wavenumbers_cm-1": "67i 68 122 167 188 203 215 267 286 301 348 378 419 454 598 631 671 700 731 751 784 795 832 1154 1214 1215 1239 1348 1362 1369 1379 1400 1688 2731 2798 2927 2937 3015 3029 3037 3045 3077", "to_the_nearest_spectators_Å": ["H4–F(l) 1.85", "H9–F(l) 1.98", "H2–F(l) 2.03"]}}, "notes": ["The two faces' tops are bound in unlike ways, so their difference includes a change of path."], "doubts": ["The barrier to getting through the layer from the gas has no estimate here, and may be what limits this step.", "Some of these results are doubtful; see the notes after them."], "notes_on_the_results": {"doubts": ["In rev-vdW-DF2 1 of 5 starts of SiH(CH3)3* didn't stay as they were. The lowest of those became Si(CH3)3* + H*, 0.10 eV below the given state, which may be short-lived."]}, "run_times": ["a search for a fragment's layers with the learned potential PET-MAD (118 atoms): 2,085 s on 16 vCPUs (AMD EPYC).", "anneals by molecular dynamics, and relaxations with a learned potential, and not DFT (108 atoms): 127 s on one shared H100.", "relaxations with a learned potential, and not DFT (108 atoms): 1 s on one shared H100.", "rev-vdW-DF2 relaxation of a slab in our DFT code, 4 runs (108 atoms): 71 to 156 s each on 16 vCPUs (AMD EPYC).", "rev-vdW-DF2 single point on a slab in our DFT code, with a search for lower electronic states, 4 runs (108 to 122 atoms): 86 to 1,017 s each on 16 vCPUs (AMD EPYC, Intel Xeon).", "a search for a fragment's poses with the learned potential PET-MAD (110 atoms): 873 s on 16 vCPUs (AMD EPYC).", "a search for a step's saddles with the learned potential PET-MAD, 2 runs (110 to 122 atoms): 2,221 to 6,311 s each on 16 vCPUs (AMD EPYC).", "a search for a fragment's poses among spectators with the learned potential PET-MAD (122 atoms): 447 s on 16 vCPUs (Intel Xeon).", "rev-vdW-DF2 search for a saddle and its ends in our DFT code, with the learned potential PET-MAD choosing the steps (122 atoms): 11,655 s on 16 vCPUs (Intel Xeon).", "r²SCAN+rVV10 single point on a slab in our DFT code, with a search for lower electronic states, 2 runs (108 to 122 atoms): 356 to 534 s each on 16 vCPUs (AMD EPYC, Intel Xeon).", "optB88-vdW single point on a slab in our DFT code, with a search for lower electronic states, 2 runs (108 to 122 atoms): 103 to 129 s each on 16 vCPUs (AMD EPYC, Intel Xeon).", "RPBE single point on a slab in our DFT code, with a search for lower electronic states, 2 runs (108 to 122 atoms): 83 to 242 s each on 16 vCPUs (AMD EPYC, Intel Xeon).", "rev-vdW-DF2 force constants of an adsorbate by finite differences in our DFT code, 3 runs (122 atoms): 793 to 1,079 s each on 16 vCPUs (AMD EPYC)."]}